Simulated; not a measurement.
{"formula": "LiTaO3", "space_group": "P4mm", "property": "spontaneous polarisation and its reversal", "method": {"name": "r²SCAN, by the Berry phase along a path from a relaxed non-polar structure, at 0 K", "program": "The DFT code, with our own scripts for that structure, the path, the branch and the barrier", "known_error": "In our tests on 22 ferroelectric phases, the polarisation at 0 K was typically 28% from the one measured at finite temperature and usually too high, by half or more in all five with barriers under 5 meV per atom. At worst it was 6.6 times the measured one in SrBi₂Ta₂O₉ and 3.5 times in Sn₂P₂S₆, or 1.9 and 2.3 times other published values, which we took up only after seeing those misses. No measurement tests the barrier or the field."}, "notes": ["The polarisation is the change from the reference, a non-polar structure halfway to the reversed crystal, on the one branch that the Berry phase follows over 6 points of a path from there to the crystal, which are interpolated and not relaxed. It is the charge that this route carries, and one that moves other atoms, or turns whole molecules, can give another size or the opposite sign.", "The reference was relaxed with its symmetry held, and is given with its own axes, origin and order of sites.", "The shifts of the crystal's sites run from the reference to the crystal, and are measured from the mean of the O atoms.", "The reference is the top of the path. Another route could be easier.", "The ideal field comes from the path's steepest slope of the energy against the polarisation, with the whole crystal turning over at once. Real crystals switch at far lower fields, by moving the walls between domains, if they don't break down first.", "References were sought only in the crystal's primitive cell. An antipolar order that needs a larger cell wasn't tried, and could lie far lower, even below the crystal.", "The values leave out spin–orbit coupling.", "The remaining notes are on the crystal's structure and ground state.", "The gap in r²SCAN is typically 20 to 30% too narrow, by our tests."], "caution": "Some of these results are doubtful; see the notes after them.", "structure": {"cell": {"a": 3.916, "c": 4.022}, "sites": [["Li", "1a", 0, 0, 0], ["Ta", "1b", 0.5, 0.5, 0.2644], ["O", "1b", 0.5, 0.5, 0.7168], ["O", "2c", 0.5, 0, 0.1911]], "relaxed_in": "r²SCAN", "starting_structure": "a calculated one from the Open Quantum Materials Database"}, "values": {"spontaneous_polarisation_μC_per_cm2": 27.7, "switching_barrier_upper_bound_meV_per_atom": 34.2, "polar_well_depth_upper_bound_meV_per_atom": 34.2, "ideal_switching_field_upper_bound_MV_per_cm": 27.0, "its_components_along_the_axes_μC_per_cm2": {"c": 27.7}, "quanta_between_branches_μC_per_cm2": {"c": 104}, "shifts_along_the_polarisation_Å": {"Li": -0.8, "Ta": 0.26, "O1": 0.07, "O2": -0.03}, "reference_band_gap_eV": 2.17, "reference_energy_above_the_crystal_meV_per_atom": 34.2, "reference_structure": {"space_group": "P4/mmm", "cell": {"a": 4.001, "c": 3.886}, "sites": [["Li", "1a", 0, 0, 0], ["Ta", "1c", 0.5, 0.5, 0], ["O", "1d", 0.5, 0.5, 0.5], ["O", "2f", 0, 0.5, 0]]}}, "measured": ["Measured on LiTaO3 (lithium niobate type, R3c): spontaneous polarisation 50 μC/cm² (approximate).", "Measured on LiTaO3 (R3c): spontaneous polarisation 50 μC/cm².", "Measured on LiTaO3 (lithium niobate type): spontaneous polarisation 50 μC/cm²."], "ground_state": {"method": "r²SCAN", "program": "dft", "energy_above_hull_meV_per_atom": 93, "magnetic_order": "none"}, "notes_on_the_results": {"notes": ["The path has a gap at every point that was calculated.", "Another reference, in space group Pm-3m, lies 75.1 meV per atom above the crystal. Its unrelaxed path's barrier is 75.1 meV per atom. By that route the polarisation would be 79.9 μC/cm² along +c, since other atoms end in other places, and so more or less charge is carried across the crystal.", "The search went on to far references, which take a large shear, or a shift of over 1.2 Å for some atom or 0.56 Å as a root mean square, but any that DFT was given couldn't be relaxed, or changed too far as it relaxed.", "The remaining notes are on the crystal's structure and ground state.", "The crystal lies 93 meV per atom above another structure of this formula, a measured one (COD 2101846) in space group R3c."]}, "run_times": {"this_property": ["r²SCAN relaxation, 3 runs (5 atoms, 128 k-points): from 6 s (5 steps) to 17 s (22 steps) on 4 vCPUs (AMD EPYC), summing to 30 s.", "r²SCAN relaxation, 2 runs (5 atoms, 6 steps): 8 s (648 k-points) and 11 s (1,536 k-points) on 16 vCPUs (AMD EPYC).", "r²SCAN single point, 3 runs (5 atoms): from 4 s (686 k-points) to 16 s (1,536 k-points) on 4 vCPUs (AMD EPYC), summing to 25 s.", "r²SCAN single point with band energies, 4 runs (5 atoms, 128 k-points): from 3 s (bands at 4 k-points) to 6 s (bands at 107 k-points) on 4 vCPUs (AMD EPYC), summing to 17 s.", "r²SCAN single point with Berry-phase polarisation, 12 runs (5 atoms): from 4 s (7×7×7 k-mesh) to 7 s (9×9×9 k-mesh) on 4 vCPUs (AMD EPYC), summing to 69 s.", "Together these used 14 vCPU-minutes."]}}